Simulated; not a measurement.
{"formula": "BaAl2(CO3)2(OH)4·3H2O", "space_group": "P-1", "property": "Bader charges", "method": {"name": "r²SCAN+rVV10, with Bader's analysis of the density", "program": "our DFT code", "known_error": "In our tests on over 100 crystals, our DFT code's and VASP's mean charges of an element differed by 0.01 e in the median, and by about 0.3 e at most, in perchlorates, where our DFT code's match a calculation with all the electrons."}, "notes": ["Sites are numbered by element in the order of the structure's list, and are given only where an element's atoms differ by 0.05 e or more.", "A Bader charge is not an oxidation state: in a salt it's usually smaller, and in an alloy it also counts how the atoms share the space.", "Our own script averages the atoms' charges, and gives any maximum of the density on a bond between two like atoms of a non-metal or metalloid to those atoms.", "The remaining notes are on the crystal's structure and ground state.", "The gap in r²SCAN+rVV10 is typically 20 to 30% too narrow, by our tests."], "values": {"mean_charges_e": {"Ba": 1.69, "Al": 2.6, "H": 0.63, "C": 2.37, "O": -1.38}, "charges_of_unlike_sites_e": {"H1": 0.62, "H2": 0.62, "H3": 0.65, "H4": 0.63, "H5": 0.62, "H6": 0.64, "H7": 0.63, "H8": 0.63, "H9": 0.6, "H10": 0.64, "O1": -1.31, "O2": -1.38, "O3": -1.37, "O4": -1.22, "O5": -1.49, "O6": -1.51, "O7": -1.51, "O8": -1.48, "O9": -1.32, "O10": -1.25, "O11": -1.3, "O12": -1.39, "O13": -1.39}, "mean_basin_volumes_Å3": {"Ba": 23.9, "Al": 3.1, "H": 1.7, "C": 3.0, "O": 14.8}}, "structure": {"cell": {"a": 5.633, "b": 9.577, "c": 10.229, "alpha": 116.02, "beta": 95.12, "gamma": 93.28}, "sites": [["Ba", "2i", 0.2238, 0.1368, 0.6712], ["Al", "1a", 0, 0, 0], ["Al", "1c", 0, 0.5, 0], ["Al", "1d", 0.5, 0, 0], ["Al", "1e", 0.5, 0.5, 0], ["H", "2i", 0.0598, 0.214, 0.4039], ["H", "2i", 0.0959, 0.5196, 0.7039], ["H", "2i", 0.1545, 0.7481, 0.499], ["H", "2i", 0.2003, 0.7848, 0.8046], ["H", "2i", 0.2367, 0.4221, 0.417], ["H", "2i", 0.236, 0.2829, 0.0009], ["H", "2i", 0.2542, 0.7061, 0.9657], ["H", "2i", 0.2959, 0.2143, 0.1708], ["H", "2i", 0.347, 0.5601, 0.6781], ["H", "2i", 0.4301, 0.3284, 0.4457], ["C", "2i", 0.28, 0.9568, 0.2281], ["C", "2i", 0.3107, 0.5982, 0.2779], ["O", "2i", 0.0417, 0.8275, 0.546], ["O", "2i", 0.0716, 0.9624, 0.1672], ["O", "2i", 0.0939, 0.5713, 0.2122], ["O", "2i", 0.1819, 0.5764, 0.6596], ["O", "2i", 0.2223, 0.8619, 0.9073], ["O", "2i", 0.2293, 0.3558, 0.9566], ["O", "2i", 0.2598, 0.6253, 0.9985], ["O", "2i", 0.2741, 0.1492, 0.0646], ["O", "2i", 0.2973, 0.9379, 0.3437], ["O", "2i", 0.3063, 0.3242, 0.3693], ["O", "2i", 0.3496, 0.6493, 0.4161], ["O", "2i", 0.4729, 0.9698, 0.1715], ["O", "2i", 0.493, 0.572, 0.2054]], "relaxed_in": "r²SCAN+rVV10", "starting_structure": "a calculated one from the Materials Project"}, "ground_state": {"method": "r²SCAN+rVV10", "program": "our DFT code", "energy_above_hull_meV_per_atom": 0, "magnetic_order": "none"}, "run_times": {"this_property": ["Our DFT code, r²SCAN+rVV10 single point with Bader charges (56 atoms, 96 k-points): 40 s on 16 vCPUs (AMD EPYC)."]}}